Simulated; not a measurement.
{"formula": "Ti11Co4In9", "space_group": "Cmmm", "property": "orbital make-up of the electronic states", "method": {"name": "r²SCAN, with Löwdin's projections of the states", "program": "our DFT code", "known_error": "In our tests on 61 crystals, our DFT code and VASP agreed within 0.05 eV on a centre and 1 point on a share nine times in ten, but another choice of orbitals often changes a share by 10 to 60% of itself, and typically moves a centre by 0.1 eV, or by 0.3 for an early metal's d and 0.7 for a metal's p."}, "notes": ["Our DFT code projects the states on free atoms' orbitals, made orthogonal by Löwdin's method, and our own script averages over energy, so counts and shares are approximate.", "A shell's centre is the mean energy of the middle 80% of its filled states, over all its element's atoms, and its marks are the means around their 10% and 90% points. Its count includes its share of the bonds, so a formally empty shell has one too.", "Energies are from the Fermi level, and states are counted down to −12 eV, or −17 for Ti 3d, In 5s and In 5p. A shell may have gaps between its marks, so its centre is a mean and needn't be a level. Weight in a distant band can pull a mark far out, and the centre too.", "Densities of states are of both spins, and are converged to about 5%, except beside narrow peaks and in dips. Those at the Fermi level are averaged over about 0.1 eV, so beside a steep edge they take in its tail.", "The rest of the states lies in shells that aren't named, such as most elements' outer s, or in no orbital, as between the atoms. Most metals' empty p shells aren't projected on, so their neighbours' counts and shares take in part of that weight.", "These states are calculated without spin–orbit coupling, which would split In 5p.", "The remaining notes are on the crystal's structure and ground state.", "r²SCAN puts the magnetic metals Cr, Fe and Co too low in energy beside many of their compounds, so one that has been made can seem unstable, most of all where that element is among its competing phases.", "r²SCAN can give a metal moments that are too large, or that the real one lacks, and can choose the wrong order."], "structure": {"cell": {"a": 13.632, "b": 19.75, "c": 3.067}, "sites": [["Ti", "2a", 0, 0, 0], ["Ti", "4g", 0.3179, 0, 0], ["Ti", "4i", 0, 0.1464, 0], ["Ti", "4i", 0, 0.3739, 0], ["Ti", "8p", 0.2492, 0.3267, 0], ["Co", "8q", 0.1462, 0.3983, 0.5], ["In", "2c", 0.5, 0, 0.5], ["In", "8q", 0.1056, 0.2551, 0.5], ["In", "8q", 0.1508, 0.0733, 0.5]], "relaxed_in": "r²SCAN", "starting_structure": "a calculated one from the Alexandria database"}, "values": {"filled_shells": {"Ti 3d": {"electrons_per_atom": 2.9, "centre_eV": -1.65, "lower_mark_eV": -4.1, "upper_mark_eV": -0.3}, "Co 3d": {"electrons_per_atom": 7.8, "centre_eV": -2.33, "lower_mark_eV": -3.5, "upper_mark_eV": -1.2}, "In 5s": {"electrons_per_atom": 1.1, "centre_eV": -6.46, "lower_mark_eV": -8.8, "upper_mark_eV": -3.0}, "In 5p": {"electrons_per_atom": 2.5, "centre_eV": -3.19, "lower_mark_eV": -6.9, "upper_mark_eV": -1.0}}, "states_at_the_fermi_level_per_eV_per_atom": 0.42, "mean_states_per_eV_per_atom_in_ranges_from_the_fermi_level": {"−1.5 to 0 eV": 0.77, "−0.3 to 0 eV": 0.55, "0 to 0.3 eV": 0.54, "0 to 1.5 eV": 1.11}, "shares_at_the_fermi_level_percent": {"Ti 3d": 75, "Co 3d": 9, "In 5p": 9, "In 5s": 1, "the rest": 6}, "states_at_the_fermi_level_per_eV_per_atom_of_its_element": {"Ti 3d": 0.7, "Co 3d": 0.23, "In 5s": 0.013, "In 5p": 0.1}}, "ground_state": {"method": "r²SCAN", "program": "our DFT code", "energy_above_hull_meV_per_atom": 26, "magnetic_order": "antiferromagnetic"}, "notes_on_the_results": {"notes": ["Within 1.5 eV of the Fermi level the density of states, per eV and atom and averaged over about 0.1 eV, is highest (1.70) at +1.40 eV. Within 1.5 eV of the Fermi level it is lowest (0.42) at the Fermi level."]}, "run_times": {"this_property": ["Our DFT code, r²SCAN single point with density of states (48 atoms, 108 k-points, 420-point k-mesh for the density of states, spin-polarised): 12 min on 16 vCPUs (Intel Xeon)."]}}